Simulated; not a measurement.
{"formula": "Cs3(BH4)(B12H12)", "space_group": "P23", "property": "dielectric response", "method": {"name": "r²SCAN perturbation theory, at 0 K", "program": "dft", "known_error": "In our tests against measurements, in r²SCAN, electronic permittivities of main-group and closed-shell compounds were typically 4% too high (65 crystals)."}, "notes": ["Harmonic stretches of bonds to H lie several per cent above the real ones.", "The indices and the reflectance, at normal incidence, hold well below the gap and above the vibrations, and the polarisability is by Clausius and Mossotti's relation.", "Tensors have x along a and y in the plane of a and b, and a Born tensor is that of the atom at its site's listed position, with a row for each direction of the field. An element's sites are numbered in the structure's order.", "The listed frequencies are harmonic, at Γ and transverse, with each degenerate set given once, and a negative one is imaginary. Stability away from Γ wasn't calculated.", "The remaining notes are on the crystal's structure and ground state.", "The gap in r²SCAN is typically 20 to 30% too narrow, by our tests."], "values": {"static_permittivity": null, "electronic_permittivity": 2.37, "ionic_permittivity": null, "refractive_index": 1.54, "principal_refractive_indices": [1.541, 1.541, 1.541], "birefringence": 0.0, "reflectance_below_the_gap": 0.045, "electronic_polarisability_Å3_per_formula_unit": 35.7, "static_permittivity_tensor": null, "electronic_permittivity_tensor": [[2.37, 0, 0], [0, 2.37, 0], [0, 0, 2.37]], "born_charges_e": [{"site": "Cs", "mean": 1.3, "tensor": [[1.18, 0, 0], [0, 1.42, 0], [0, 0, 1.28]]}, {"site": "B1", "mean": 0.32}, {"site": "B2", "mean": 0.09, "tensor": [[-0.07, 0, 0], [0, 0.03, 0.24], [0, 0.2, 0.31]]}, {"site": "H1", "mean": -0.39, "tensor": [[-0.39, -0.17, -0.17], [-0.17, -0.39, -0.17], [-0.17, -0.17, -0.39]]}, {"site": "H2", "mean": -0.31, "tensor": [[-0.11, 0, 0], [0, -0.29, -0.29], [0, -0.27, -0.53]]}], "infrared_active_frequencies_cm-1": [-61, 21, 34, 89, 100, 219, 549, 585, 670, 708, 750, 752, 791, 873, 919, 935, 935, 962, 1067, 1088, 2311, 2594, 2597, 2608], "permittivity_that_each_adds": null, "other_optical_frequencies_cm-1": [539, 603, 693, 734, 776, 778, 858, 916, 938, 960, 1216, 2302, 2608, 2646], "highest_polar_longitudinal_frequency_cm-1": 2625}, "structure": {"cell": {"a": 7.804}, "sites": [["Cs", "3c", 0, 0.5, 0.5], ["B", "1b", 0.5, 0.5, 0.5], ["B", "12j", 0, 0.1132, 0.184], ["H", "4e", 0.4089, 0.4089, 0.4089], ["H", "12j", 0, 0.1893, 0.3166]], "relaxed_in": "r²SCAN", "starting_structure": "a calculated one from the Materials Cloud three-dimensional crystals database, as copied in the data set Massive Atomic Diversity"}, "ground_state": {"method": "r²SCAN", "program": "dft", "energy_above_hull_meV_per_atom": 33, "magnetic_order": "none"}, "notes_on_the_results": {"notes": ["The static permittivity is too unsure to count as a result. A vibration at Γ is imaginary, at 61i cm⁻¹, so in r²SCAN the crystal would distort, unless zero-point motion or heat holds it. The ions' response holds only at a minimum. Moving the atoms along the vibration at 61i cm⁻¹ would lower the space group to R3 or P2, or further, depending on how its components are combined. From the electrons and the real vibrations alone, the static permittivity would be 10.1.", "The lowest optical vibration's kinetic energy is 78% B and 22% H, and the highest one's 91% H.", "By site, the lowest vibration's kinetic energy is 78% B2 and 22% H2."]}, "run_times": {"this_property": ["r²SCAN DFPT Γ-point phonons, permittivity and Born charges with their ground state (32 atoms, 3×3×3 k-mesh, further k-points of its own for the field's response): 51 s on 16 vCPUs (AMD EPYC)."]}}